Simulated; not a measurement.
{"formula": "MgCr2O7", "space_group": "P2_1", "property": "spin–orbit splittings at the band edges", "method": {"name": "r²SCAN with spin–orbit coupling", "program": "dft", "known_error": "In our tests on 11 semiconductors with no atom heavier than tellurium, r²SCAN's split-off energies were typically 5% under the measured ones (in Carrier and Wei, arXiv:cond-mat/0403409), while its gaps are usually too narrow, and its spin splittings have had only one test against measurement (Sakano et al., arXiv:1205.3005)."}, "notes": ["The bands, and so the gap, were made self-consistent with spin–orbit coupling, with no atom moved.", "Coordinates of k are in the reciprocal axes of the conventional cell.", "The remaining notes are on the crystal's structure and ground state.", "In a chromate or an alkali metal's vanadate, the gap in r²SCAN can be too wide, as four were by 15 to 23% in our tests."], "caution": "The crystal's structure or ground state is in some doubt; see the notes after the results.", "structure": {"cell": {"a": 6.669, "b": 6.744, "c": 6.56, "beta": 103.74}, "sites": [["Mg", "2a", 0.0299, 0, 0.1471], ["Cr", "2a", 0.0828, 0.5017, 0.348], ["Cr", "2a", 0.4384, 0.5818, 0.7591], ["O", "2a", 0.0316, 0.6904, 0.1894], ["O", "2a", 0.0592, -0.0009, 0.4865], ["O", "2a", 0.2784, 0.498, 0.8899], ["O", "2a", 0.0477, 0.3064, 0.1996], ["O", "2a", 0.3334, 0.5097, 0.4933], ["O", "2a", 0.4433, 0.8136, 0.7669], ["O", "2a", 0.3317, 0.9881, 0.1595]], "relaxed_in": "r²SCAN", "starting_structure": "a calculated one from the Materials Project"}, "values": {"r²SCAN_gap_without_the_coupling_eV": 2.51, "r²SCAN_gap_with_the_coupling_eV": 2.51, "valence_top_at": "Γ", "conduction_bottom_at": "zone-boundary point k = (0, 0, 0.5)", "valence_spin_splitting_meV": 0, "valence_spin_splitting_coefficient_α_eV_Å": "under 0.05", "conduction_spin_splitting_meV": 0, "conduction_spin_splitting_coefficient_α_eV_Å": "under 0.05"}, "ground_state": {"method": "r²SCAN", "program": "dft", "energy_above_hull_meV_per_atom": 54, "magnetic_order": "none"}, "notes_on_the_results": {"notes": ["Without the coupling, neither edge is a threefold level that lies clear of the other bands, so no split-off energy is given.", "Spins at the valence edge: the band's two branches lie within 1 meV of each other. Near Γ they have no splitting that is linear in k, or one with a coefficient under 0.05 eV Å. The fit gives about 0.006, which is too small to be resolved here.", "Spins at the conduction edge: the band's two branches lie within 1 meV of each other. Near the zone-boundary point k = (0, 0, 0.5) they have no splitting that is linear in k, or one with a coefficient under 0.05 eV Å. The fit gives about 0.023, which is too small to be resolved here.", "The remaining notes are on the crystal's structure and ground state.", "The crystal's relaxation moved far from the starting structure.", "The crystal lies 54 meV per atom above another structure of this formula, one from our own calculations in space group R-3."]}, "run_times": {"this_property": ["r²SCAN+SOC single point with band energies (20 atoms, 36 k-points, with a search for the band edges over many further k-points): 79 s on 16 vCPUs (AMD EPYC)."]}}